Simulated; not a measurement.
{"material": "V₃Pd on Si(110)", "family": "metallic compounds on silicon and germanium", "design": {"semiconductor": "Si", "face": "(110)", "contact": "V3Pd"}, "name": "V₃Pd on Si(110)", "semiconductor": "Si", "semiconductor_face": "(110)", "contact": "V3Pd", "contact_structure": "relaxed from COD 1523039", "contact_space_group": "Pm-3n", "spin": "none, so any magnetic order is left out", "terminating_element": null, "segregated_element": null, "method": "Periodic cells of alternating semiconductor and contact, each with two interfaces and its own orientation of the contact, which takes the strain. The learned potential PET-MAD chose each cell's endings and arrangement. Our DFT code then relaxed all but the semiconductor's middle in r²SCAN (PAW, 480 eV). A barrier joins r²SCAN's Fermi level to the bulk's HSE06 band edges through the electrostatic potential in that middle, with spin–orbit coupling in the valence edge. It and the interface energy are means of the cell's two interfaces. The interface energy is against the bulk semiconductor and the strained contact, whose strain energy is the learned potential's, at the chemical potentials given, and against the pure element for any added atoms. A relaxation has settled once its forces are under 0.12 eV/Å and the next step promises under 0.03 eV, or once they are under 0.35 eV/Å and two steps have gained under 0.03 eV.", "check_against_measurements": {"summary": "This method failed its comparison with measurements on such contacts. Against published barriers of 12 compound contacts on Si and Ge, half of them sputtered nitrides and most with one reading, it was 0.30 eV off (root mean square). The difference between two contacts was 0.36 eV off, which is worse than the 0.26 eV of predicting none, and had the right sign in only 7 of 18 pairs that differ by 0.2 eV or more. Three of the nitrides, including the worst miss, had an amorphous layer at the interface, which the calculation lacks, but it fails without them too. SiGe and interface energies are unchecked. So these values are this method's, and aren't known to be a real contact's.", "properties": {}}, "notes": ["every interface is clean and at 0 K; the search lets the outer 3 to 4 Å of each crystal mix, which for a reactive metal can take up most or all of the contact, as that may be only 11 Å thick", "the search is short and can miss the lowest arrangement, and the barriers have no image lowering or band bending", "the k-mesh is shifted to leave out the zone's centre, so states at a band's very edge aren't sampled; a negative barrier means that the Fermi level lies in the band, and its size is rough", "VASP supplied the band edges' small steps from the k-mesh to the true extrema, and the spin–orbit shift"], "caution": "Some of these results are doubtful; see the notes after them.", "electron_barrier_eV": 0.45, "hole_barrier_eV": 0.67, "hse06_band_gap_eV": 1.12, "interface_energy_J_per_m2": -0.11, "values_are": "means over the cells", "cells_without_a_result": 0, "barrier_standard_error_eV": 0.14, "barrier_standard_error_is": "from the 0.14 eV by which such a contact's cells usually scatter", "chemical_potentials_against_the_elements_eV": {"Si": 0.0, "V": -0.09, "Pd": -0.28}, "cells": [{"contact_face": "(110)", "contact_strains_percent": [-1.5, -1.5], "area_angstrom2": 62.8, "formula": "Pd18Si81V49", "electron_barrier_eV": 0.45, "hole_barrier_eV": 0.67, "interface_energy_J_per_m2": -0.11, "rough_electron_barriers_at_the_semiconductors_upper_and_lower_faces_from_the_field_in_its_middle_eV": [0.57, 0.33], "k_mesh": [4, 4, 1], "largest_force_eV_per_angstrom": 0.102, "relaxation_settled": true, "thickest_mixed_layer_angstrom": 1.8, "contact_atoms": 67, "contact_atoms_over_3.6_angstrom_from_the_semiconductors": 39, "structure_from_the_learned_potential": {"lattice_angstrom": [[3.846, 5.44, 0.0], [-7.693, 5.44, 0.0], [-1.813, 3.17, 38.955]], "species": ["Pd", "Pd", "Pd", "Pd", "V", "V", "V", "V", "V", "V", "V", "V", "V", "V", "V", "V", "Si", "Si", "Si", "Si", "Si", "Si", "Si", "V", "Si", "Si", "Pd", "Si", "Si", "Si", "Si", "Si", "Si", "Si", "Si", "Si", "Si", "Si", "Si", "Si", "Si", "Si", "Si", "Si", "Si", "Si", "Si", "Si", "Si", "Si", "Si", "Si", "Si", "Si", "Si", "Si", "Si", "Si", "Si", "Si", "Si", "Si", "Si", "Si", "Si", "Si", "Si", "Si", "Si", "Si", "Si", "Si", "Si", "Si", "Si", "Si", "Si", "Si", "Si", "Si", "Si", "Si", "Si", "Si", "Si", "Si", "Si", "Si", "Si", "Si", "Si", "Si", "Si", "Pd", "Si", "Si", "Pd", "Si", "Si", "Si", "Pd", "Pd", "Pd", "Si", "V", "V", "V", "V", "V", "V", "V", "V", "V", "V", "V", "V", "Pd", "Pd", "Pd", "Pd", "V", "V", "V", "V", "V", "V", "V", "V", "V", "V", "V", "V", "Pd", "Pd", "Pd", "Pd", "V", "V", "V", "V", "V", "V", "V", "V", "V", "V", "V", "V"], "cartesian_positions_angstrom": [[-2.132, 4.448, -16.045], [1.709, 5.822, -16.033], [-5.946, 7.183, -16.025], [-2.163, 8.517, -16.018], [-4.509, 5.149, -15.193], [-0.668, 2.438, -15.198], [0.223, 7.794, -15.172], [-3.576, 10.562, -15.16], [1.743, 3.793, -14.32], [-0.206, 5.103, -14.292], [-2.145, 6.481, -14.266], [-4.074, 7.881, -14.12], [-2.61, 3.768, -13.528], [-1.617, 9.167, -13.506], [-6.447, 6.529, -13.489], [2.17, 6.51, -13.465], [-0.217, 3.048, -12.874], [-4.066, 5.724, -12.848], [-0.219, 7.123, -12.816], [-4.019, 10.046, -12.758], [1.048, 4.95, -11.964], [-2.647, 7.634, -11.913], [-5.498, 8.133, -11.837], [-1.592, 5.151, -11.747], [-1.948, 2.536, -11.37], [-3.954, 3.784, -11.341], [-6.112, 4.902, -11.156], [-2.006, 6.836, -9.744], [-5.721, 6.949, -9.72], [-0.035, 5.405, -9.727], [-3.862, 5.403, -9.574], [0.018, 0.095, -9.527], [1.889, 6.742, -9.44], [-1.923, 8.15, -7.744], [-0.004, 4.078, -7.75], [-5.734, 8.211, -7.723], [-3.807, 9.557, -7.682], [-3.852, 4.066, -7.655], [-1.925, 2.736, -7.616], [-1.92, 6.79, -5.797], [-5.766, 6.826, -5.794], [-1.919, 1.347, -5.739], [-3.86, 5.449, -5.76], [0.018, 0.012, -5.75], [0.004, 5.43, -5.795], [-3.846, 4.08, -3.846], [-3.846, 9.519, -3.846], [0.0, 4.08, -3.846], [-1.923, 8.159, -3.846], [1.923, 2.72, -3.846], [-1.923, 2.72, -3.846], [-1.923, 6.8, -1.923], [-5.77, 6.8, -1.923], [-1.923, 1.36, -1.923], [-3.846, 5.44, -1.923], [0.0, 0.0, -1.923], [0.0, 5.44, -1.923], [-3.846, 4.08, 0.0], [-3.846, 9.519, 0.0], [0.0, 4.08, 0.0], [-1.923, 8.159, 0.0], [1.923, 2.72, 0.0], [-1.923, 2.72, 0.0], [-1.923, 6.8, 1.923], [-5.77, 6.8, 1.923], [-1.923, 1.36, 1.923], [-3.846, 5.44, 1.923], [0.0, 0.0, 1.923], [0.0, 5.44, 1.923], [-3.846, 4.08, 3.846], [-3.846, 9.519, 3.846], [0.0, 4.08, 3.846], [-1.923, 8.159, 3.846], [1.923, 2.72, 3.846], [-1.923, 2.72, 3.846], [-1.918, 6.795, 5.752], [-5.771, 6.807, 5.79], [-1.937, 1.352, 5.792], [-3.846, 5.45, 5.764], [-0.008, 0.013, 5.749], [-0.004, 5.418, 5.782], [-1.924, 8.202, 7.628], [-3.863, 9.527, 7.644], [-3.834, 4.085, 7.678], [-0.009, 4.041, 7.705], [-1.946, 2.708, 7.737], [-5.757, 8.143, 7.752], [-0.082, 0.069, 9.524], [-1.922, 6.859, 9.535], [-0.105, 5.413, 9.595], [-3.772, 5.392, 9.641], [-5.71, 6.737, 9.685], [-1.965, 1.563, 9.801], [1.635, 5.056, 11.206], [-1.755, 8.273, 11.401], [-3.842, 9.531, 11.42], [0.676, 1.868, 11.711], [-3.482, 4.277, 11.772], [-0.61, 4.146, 11.821], [-4.628, 6.897, 12.029], [-2.049, 2.259, 12.21], [-2.041, 6.188, 12.571], [-5.828, 4.919, 12.712], [1.887, 3.565, 13.017], [3.238, 5.636, 13.531], [-3.448, 8.298, 13.596], [0.418, 5.6, 13.584], [-0.536, 8.234, 13.596], [-2.025, 4.175, 14.232], [-0.152, 2.852, 14.288], [-3.894, 5.562, 14.343], [-5.867, 6.941, 14.405], [1.39, 6.976, 15.09], [-1.552, 6.912, 15.196], [-2.497, 9.666, 15.259], [2.321, 4.236, 15.273], [-0.101, 4.893, 16.06], [-3.942, 7.613, 16.101], [-3.933, 3.533, 16.081], [-0.097, 0.842, 16.1], [-2.495, 5.572, 16.911], [1.344, 2.86, 16.952], [-1.544, 2.863, 16.916], [-5.382, 5.572, 16.937], [-0.088, 6.934, 17.768], [-3.945, 9.659, 17.801], [1.817, 5.584, 17.788], [-2.009, 8.287, 17.791], [-3.462, 4.214, 18.647], [0.382, 1.502, 18.647], [-0.574, 4.226, 18.648], [-4.419, 6.942, 18.651], [-2.02, 2.184, 19.505], [-5.868, 4.901, 19.501], [-2.016, 6.258, 19.494], [1.824, 3.538, 19.518], [-0.57, 8.306, 20.353], [3.264, 5.58, 20.364], [0.382, 5.579, 20.352], [-3.463, 8.297, 20.357], [-2.01, 4.221, 21.225], [-5.879, 6.931, 21.223], [-0.099, 2.855, 21.223], [-3.943, 5.581, 21.207], [-1.525, 6.946, 22.056], [2.314, 4.234, 22.084], [1.343, 6.948, 22.094], [-2.515, 9.647, 22.063]]}, "structure_relaxed_in_r2scan": {"lattice_angstrom": [[3.846, 5.44, 0.0], [-7.693, 5.44, 0.0], [-1.813, 3.153, 38.974]], "species": ["Pd", "Pd", "Pd", "Pd", "V", "V", "V", "V", "V", "V", "V", "V", "V", "V", "V", "V", "Si", "Si", "Si", "Si", "Si", "Si", "Si", "V", "Si", "Si", "Pd", "Si", "Si", "Si", "Si", "Si", "Si", "Si", "Si", "Si", "Si", "Si", "Si", "Si", "Si", "Si", "Si", "Si", "Si", "Si", "Si", "Si", "Si", "Si", "Si", "Si", "Si", "Si", "Si", "Si", "Si", "Si", "Si", "Si", "Si", "Si", "Si", "Si", "Si", "Si", "Si", "Si", "Si", "Si", "Si", "Si", "Si", "Si", "Si", "Si", "Si", "Si", "Si", "Si", "Si", "Si", "Si", "Si", "Si", "Si", "Si", "Si", "Si", "Si", "Si", "Si", "Si", "Pd", "Si", "Si", "Pd", "Si", "Si", "Si", "Pd", "Pd", "Pd", "Si", "V", "V", "V", "V", "V", "V", "V", "V", "V", "V", "V", "V", "Pd", "Pd", "Pd", "Pd", "V", "V", "V", "V", "V", "V", "V", "V", "V", "V", "V", "V", "Pd", "Pd", "Pd", "Pd", "V", "V", "V", "V", "V", "V", "V", "V", "V", "V", "V", "V"], "cartesian_positions_angstrom": [[-2.146, 4.452, -16.085], [1.726, 5.851, -16.063], [-5.946, 7.199, -16.033], [-2.166, 8.527, -16.03], [-4.509, 5.19, -15.183], [-0.637, 2.478, -15.187], [0.201, 7.777, -15.173], [-3.583, 10.556, -15.142], [1.754, 3.83, -14.295], [-0.213, 5.119, -14.311], [-2.13, 6.467, -14.224], [-4.074, 7.901, -14.014], [-2.618, 3.763, -13.553], [-1.606, 9.199, -13.517], [-6.46, 6.564, -13.469], [2.206, 6.552, -13.481], [-0.218, 3.104, -12.858], [-4.058, 5.726, -12.834], [-0.192, 7.128, -12.803], [-4.021, 10.088, -12.706], [1.036, 5.011, -11.994], [-2.55, 7.623, -11.918], [-5.527, 8.205, -11.817], [-1.539, 5.176, -11.767], [-1.913, 2.611, -11.33], [-3.926, 3.808, -11.357], [-6.051, 4.942, -11.139], [-2.046, 6.82, -9.726], [-5.767, 6.977, -9.724], [-0.062, 5.386, -9.729], [-3.906, 5.398, -9.554], [-0.01, 0.077, -9.543], [1.865, 6.729, -9.47], [-1.946, 8.133, -7.729], [-0.006, 4.072, -7.748], [-5.742, 8.197, -7.706], [-3.824, 9.551, -7.682], [-3.87, 4.045, -7.648], [-1.926, 2.719, -7.632], [-1.928, 6.78, -5.79], [-5.772, 6.817, -5.785], [-1.924, 1.347, -5.743], [-3.867, 5.437, -5.758], [0.011, 0.004, -5.753], [-0.0, 5.422, -5.797], [-3.846, 4.08, -3.846], [-3.846, 9.519, -3.846], [0.0, 4.08, -3.846], [-1.923, 8.159, -3.846], [1.923, 2.72, -3.846], [-1.923, 2.72, -3.846], [-1.923, 6.8, -1.923], [-5.77, 6.8, -1.923], [-1.923, 1.36, -1.923], [-3.846, 5.44, -1.923], [0.0, 0.0, -1.923], [0.0, 5.44, -1.923], [-3.846, 4.08, 0.0], [-3.846, 9.519, 0.0], [0.0, 4.08, 0.0], [-1.923, 8.159, 0.0], [1.923, 2.72, 0.0], [-1.923, 2.72, 0.0], [-1.923, 6.8, 1.923], [-5.77, 6.8, 1.923], [-1.923, 1.36, 1.923], [-3.846, 5.44, 1.923], [0.0, 0.0, 1.923], [0.0, 5.44, 1.923], [-3.846, 4.08, 3.846], [-3.846, 9.519, 3.846], [0.0, 4.08, 3.846], [-1.923, 8.159, 3.846], [1.923, 2.72, 3.846], [-1.923, 2.72, 3.846], [-1.907, 6.792, 5.745], [-5.766, 6.808, 5.793], [-1.932, 1.346, 5.785], [-3.839, 5.451, 5.768], [-0.002, 0.012, 5.74], [0.003, 5.412, 5.778], [-1.905, 8.206, 7.607], [-3.851, 9.518, 7.622], [-3.811, 4.09, 7.684], [-0.004, 4.04, 7.7], [-1.93, 2.695, 7.724], [-5.749, 8.138, 7.753], [-0.052, 0.028, 9.508], [-1.915, 6.898, 9.528], [-0.13, 5.406, 9.6], [-3.748, 5.398, 9.66], [-5.7, 6.744, 9.704], [-1.895, 1.57, 9.803], [1.64, 5.091, 11.174], [-1.696, 8.287, 11.423], [-3.846, 9.514, 11.422], [0.665, 1.943, 11.706], [-3.481, 4.318, 11.814], [-0.653, 4.21, 11.796], [-4.642, 6.935, 12.038], [-2.044, 2.277, 12.185], [-2.055, 6.249, 12.626], [-5.864, 4.933, 12.715], [1.875, 3.616, 13.008], [3.198, 5.713, 13.508], [-3.49, 8.341, 13.608], [0.413, 5.625, 13.572], [-0.506, 8.255, 13.628], [-2.054, 4.181, 14.222], [-0.15, 2.869, 14.307], [-3.919, 5.582, 14.349], [-5.867, 6.985, 14.384], [1.389, 6.992, 15.081], [-1.572, 6.924, 15.261], [-2.478, 9.681, 15.255], [2.3, 4.203, 15.297], [-0.111, 4.912, 16.067], [-3.94, 7.628, 16.132], [-3.936, 3.54, 16.112], [-0.104, 0.822, 16.102], [-2.521, 5.555, 16.935], [1.313, 2.848, 16.969], [-1.53, 2.891, 16.928], [-5.379, 5.603, 16.955], [-0.093, 6.941, 17.775], [-3.959, 9.669, 17.803], [1.818, 5.589, 17.784], [-2.013, 8.299, 17.797], [-3.457, 4.223, 18.665], [0.384, 1.502, 18.65], [-0.576, 4.225, 18.651], [-4.433, 6.929, 18.655], [-2.02, 2.187, 19.517], [-5.87, 4.895, 19.515], [-2.014, 6.261, 19.502], [1.817, 3.537, 19.526], [-0.575, 8.295, 20.372], [3.251, 5.573, 20.378], [0.388, 5.589, 20.377], [-3.459, 8.305, 20.362], [-1.997, 4.224, 21.246], [-5.897, 6.932, 21.251], [-0.105, 2.861, 21.254], [-3.94, 5.578, 21.233], [-1.525, 6.948, 22.061], [2.313, 4.239, 22.093], [1.338, 6.936, 22.116], [-2.518, 9.641, 22.057]]}}], "notes_on_the_results": {"notes": ["the chemical potentials given are in the middle of the range that the two crystals allow; the search could add or remove atoms at those, as if from a reservoir, and the interface energy includes what that gained; had the two crystals been their only source, with pure elements left over, the same cells would give about −0.1 J/m², or less if those elements reacted in turn", "in its cell the two crystals have mixed, so the interface isn't abrupt: the barrier there is that of the mixed layer found, and not of the contact's own crystal and face, and the interface energy includes the heat of that reaction, as far as this thin cell and short search let it go"]}, "run_times": ["structure search with the learned potential PET-MAD, 2 runs (148 to 149 atoms): 575 to 848 s each on 16 vCPUs (AMD EPYC, Intel Xeon).", "r²SCAN relaxation in our DFT code (148 atoms): 270 s on 16 vCPUs (Intel Xeon).", "r²SCAN single point in our DFT code (148 atoms): 1,096 s on 16 vCPUs (AMD EPYC)."]}